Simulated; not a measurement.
{"formula": "Bi2O3", "space_group": "P-42_1c", "property": "doping limits", "method": {"name": "r²SCAN supercells of the charged native defects, at one k-point, corrected for their size, and set against HSE06's band edges", "program": "VASP 6.6.1, with our DFT code for the band edges and the permittivity, and pydefect 0.10.1 for the correction", "known_error": "Where two crystals' limits differed by 0.75 eV or more, the one with the lower value had reached the higher measured carrier density in 26 of 26 p-type pairs, mostly against three oxides, and 36 of 47 n-type ones, and in wide gaps the limits can be too hopeful by 0.7 eV or more."}, "notes": ["The limits are from vacancies of Bi and O; interstitial Bi and O; the antisites O on Bi and Bi on O. Net charges are in brackets, with any spin. With its electrons paired, each is taken at its usual charges, or, if it has none, at growing charges of both signs, up to one that is too great for it, and beyond 4 only as far as its ions' full charges lead. Unpaired electrons are tried where one of those states has a level for them. A listed state needn't be the defect's stable one anywhere in the gap, and at a high charge may include carriers that the host traps beside it. The supercell has 60 atoms, and its images lie 9.7 Å apart. There, at one mean-value k-point, away from Γ, VASP relaxed 53 defect structures with PBEsol, and then, with r²SCAN, each defect's best at each charge that it held. A relaxation stops, often at its first step in the second functional, once it is predicted to gain under 4 meV more in the first or 8 meV in the second, and that gain is counted. One that runs out of steps may have up to 50 meV left. The size correction (after Kumagai and Oba) uses a static permittivity of 19 to 42 by axis.", "A limit is the Fermi level at which the first of these native defects costs nothing, and says nothing of whether a dopant dissolves or is shallow.", "The remaining notes are on the crystal's structure and ground state.", "A real form can lie above another if it is made at high pressure or temperature. DFT can also misrank two forms, as r²SCAN puts rutile above anatase, and hcp Co above bcc.", "With spin–orbit coupling a gap in r²SCAN is usually too narrow, so it needn't be nearer the real one than the gap without."], "caution": "Some of these results are doubtful; see the notes after them.", "structure": {"cell": {"a": 7.851, "c": 5.637}, "sites": [["Bi", "8e", 0.0271, 0.2586, 0.243], ["O", "4d", 0, 0.5, 0.4018], ["O", "8e", 0.1794, 0.2111, 0.5467]], "relaxed_in": "r²SCAN", "starting_structure": "a measured one from the Crystallography Open Database"}, "values": {"host_band_gap_eV": 2.68, "p_type_limit_above_valence_band_eV": null, "n_type_limit_below_conduction_band_eV": 0.0, "growth_for_these_limits": "the best for each doping"}, "ground_state": {"method": "r²SCAN", "program": "our DFT code", "energy_above_hull_meV_per_atom": 8, "magnetic_order": "none"}, "notes_on_the_results": {"notes": ["Aligned by the mean electrostatic potential, HSE06's valence-band top lies 0.48 eV below r²SCAN's, and its conduction-band bottom 0.14 eV above r²SCAN's, whose gap is 2.05 eV with the supercell's settings. These values leave out spin–orbit coupling, which narrows the ground state's gap by 0.17 eV. The chemical potentials are bounded by the crystal's competing phases, calculated in our DFT code with r²SCAN at 0 K, and by O₂ at 1000 K and 1 bar, with free energies from CODATA and the NIST-JANAF tables. Any lower form of its own formula is ignored.", "p-type limit: not settled, since the whole cell rearranged around one form of Bi on O (5+), which might pin first. The structures that did settle put it at 1.38 eV or more, counted from the valence-band top into the gap. With the Fermi level at that value, the O vacancy (2+) costs nothing. This is with chemical potentials, counted from the elements at 0 K, of −1.54 eV for Bi and −1.10 eV for O, in equilibrium with O₂ gas at 1000 K and 1 bar.", "In that growth, with the Fermi level at the valence-band top, the formation energies, in the order in which the donors would pin it, are −2.76 eV for the O vacancy (2+), −4.18 eV for Bi on O (5+), −3.45 eV for interstitial Bi (5+), −2.02 eV for interstitial Bi (3+), −0.41 eV for Bi on O (3+), 0.14 eV for interstitial Bi (2+, spin 1/2), 1.52 eV for Bi on O (2+, spin 1/2), 4.59 eV for O on Bi (2+, spin 1/2), 3.35 eV for Bi on O (+) and 5.09 eV for O on Bi (+, spin 1). For a lower form of interstitial Bi (3+), O on Bi (3+), a lower form of Bi on O (3+) and Bi on O (4+) there is only a rough estimate from PBEsol, by which each would pin the Fermi level later. Around the O vacancy (2+), its 3 nearest Bi (at first 2.12 to 2.38 Å away) move by 0.2 to 0.5 Å outwards.", "n-type limit: 0.00 eV, counted from the conduction-band bottom into the gap. With the Fermi level there, interstitial O (2−) costs nothing. The mean of this limit and that from DD-RSH-CAM's edge is too near zero to tell whether n-type doping is hindered. This is in the growth that favours n-type doping most, with chemical potentials, counted from the elements at 0 K, of 0.00 eV for Bi and −2.13 eV for O, in equilibrium with elemental Bi.", "In that growth, with the Fermi level at the conduction-band bottom, the formation energies, in the order in which the acceptors would pin it, are −0.01 eV for interstitial O (2−), 2.26 eV for O on Bi (5−), 1.47 eV for the Bi vacancy (3−), 3.23 eV for O on Bi (4−, spin 1/2), 1.27 eV for interstitial O (−, spin 1/2), 4.44 eV for O on Bi (3−), 4.47 eV for Bi on O (3−), 3.07 eV for the Bi vacancy (2−, spin 1/2), 4.99 eV for O on Bi (2−, spin 1/2), 3.43 eV for Bi on O (−) and 6.67 eV for O on Bi (−). Where a defect costs more at a greater charge, by these energies it never takes that charge with the Fermi level in the gap. Interstitial O (2−) has 4 Bi at 2.38 to 2.43 Å.", "HSE06 often falls short in a gap this wide. DD-RSH-CAM, a hybrid whose exact exchange follows the crystal's screening in r²SCAN, puts the band edges 3.3 eV apart, by our DFT code and without spin–orbit coupling. In oxides that is often 0.5 eV or more too wide. With its edges in place of HSE06's, the same defects would give an n-type limit of 0.18 eV. In our tests on four oxides and nitrides, published n-type limits lay within about 0.2 eV of DD-RSH-CAM's, and three p-type ones between the two hybrids'.", "Interstitial Bi (4+) is left out, since it doesn't hold that charge here, and takes electrons from the valence band or from distant atoms. Bi on O (2−) is left out, since it doesn't hold that charge here, and gives electrons to the conduction band or to distant atoms. Whether a defect holds a charge was tested only in PBEsol or r²SCAN, so a state that is left out might be held with the Fermi level between r²SCAN's band edge and HSE06's. The n-type limit lies beyond r²SCAN's own band edge, so such a state could pin the Fermi level sooner. A hole or an electron in a wide orbital that is made of a band's own states is taken to move with that band's edge from r²SCAN to HSE06. The formation energies above include that change, which is 0.48 eV for O on Bi (+, spin 1), 0.48 eV for O on Bi (2+, spin 1/2) and 0.28 eV for Bi on O (3−).", "The remaining notes are on the crystal's structure and ground state.", "The crystal lies 8 meV per atom above another structure of this formula, a measured one (COD 1526458) in space group P2_1/c.", "Without spin–orbit coupling, a wide gap in r²SCAN of an oxide of Bi is typically within about 10% of the measured edge of absorption."]}, "run_times": {"this_property": ["Our DFT code, r²SCAN single point (20 atoms, 24 k-points): 14 s on 4 vCPUs (AMD EPYC).", "Our DFT code, HSE06 single point (20 atoms, 36 k-points): 66 s on 16 vCPUs (AMD EPYC).", "Our DFT code, r²SCAN single point with band energies (20 atoms, 54 k-points, bands at 4 k-points): 16 s on 4 vCPUs (AMD EPYC).", "Our DFT code, r²SCAN DFPT Γ-point phonons, permittivity and Born charges with their ground state (20 atoms, 48 k-points, further k-points of its own for the field's response): 80 s on 16 vCPUs (AMD EPYC).", "pydefect, finite-size charge corrections, 75 runs: 2 to 3 s each on 4 vCPUs, summing to 2.6 min.", "Our DFT code, r²SCAN DFPT permittivity and Born charges with their ground state (20 atoms, 48 k-points, further k-points of its own for the field's response): 30 s on 16 vCPUs (AMD EPYC).", "Our DFT code, RPA@r²SCAN dielectric matrix at one q-point with its ground state (20 atoms, 2 k-points, 1,449 empty bands, 150 eV screening cutoff): 38 s on 16 vCPUs (AMD EPYC).", "Our DFT code, DD-RSH-CAM single point (20 atoms, 36 k-points): 94 s on 16 vCPUs (AMD EPYC).", "Its runs, timed or not, include those on the perfect crystal, and any on an element, but not those behind its hull of competing phases."]}}